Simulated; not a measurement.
{"formula": "Ag3(AsF6)F2", "space_group": "C222", "property": "electronic permittivity and Born charges", "method": {"name": "HSE06 perturbation theory, with the ions held, on the structure from r²SCAN+rVV10", "program": "dft", "known_error": "In our tests of HSE06 on 19 crystals without moments, the electronic permittivity was typically 2% from the measured one, and at worst 35% too low."}, "notes": ["The indices and the reflectance, at normal incidence, hold well below the gap and above the vibrations, and the polarisability is by Clausius and Mossotti's relation. A single permittivity is a mean over directions, and the single index and the reflectance follow from the mean electronic permittivity. The principal indices are listed lowest first, and the birefringence is their spread.", "Tensors have x along a and y in the plane of a and b, and a Born tensor is that of the atom at its site's listed position, with a row for each direction of the field. An element's sites are numbered in the structure's order.", "The remaining notes are on the crystal's structure and ground state.", "r²SCAN+rVV10 puts Cu's and Ag's filled d levels too high, so such a compound's gap is typically 1 to 2 eV too narrow, and can close."], "caution": "Some of these results are doubtful; see the notes after them.", "values": {"electronic_permittivity": 2.35, "refractive_index": 1.53, "principal_refractive_indices": [1.509, 1.528, 1.562], "birefringence": 0.052, "reflectance_below_the_gap": 0.044, "electronic_polarisability_Å3_per_formula_unit": 13.9, "electronic_permittivity_tensor": [[2.28, 0, 0], [0, 2.34, 0], [0, 0, 2.44]], "born_charges_e": [{"site": "Ag1", "mean": 1.01, "tensor": [[0.83, 0, 0], [0, 1.63, 0], [0, 0, 0.57]]}, {"site": "Ag2", "mean": 1.26, "tensor": [[1.14, 0.08, 0], [0.12, 1.03, 0], [0, 0, 1.61]]}, {"site": "As", "mean": 4.11, "tensor": [[3.83, 0, 0], [0, 3.79, 0], [0, 0, 4.72]]}, {"site": "F1", "mean": -1.04, "tensor": [[-1.12, 0, 0.56], [0, -1.07, 0], [0.29, 0, -0.93]]}, {"site": "F2", "mean": -0.87, "tensor": [[-0.63, 0, -0.1], [0, -1.15, 0], [-0.07, 0, -0.84]]}, {"site": "F3", "mean": -0.95, "tensor": [[-0.86, -0.06, -0.33], [-0.13, -0.76, -0.26], [-0.38, -0.17, -1.24]]}]}, "structure": {"cell": {"a": 5.599, "b": 7.609, "c": 8.836}, "sites": [["Ag", "2a", 0, 0, 0], ["Ag", "4k", 0.25, 0.25, 0.7956], ["As", "2d", 0, 0, 0.5], ["F", "4g", 0, 0.2781, 0], ["F", "4h", 0, 0.2266, 0.5], ["F", "8l", 0.2197, -0.0043, 0.6409]], "relaxed_in": "r²SCAN+rVV10", "starting_structure": "a calculated one from the Alexandria database"}, "ground_state": {"method": "r²SCAN+rVV10", "program": "dft", "energy_above_hull_meV_per_atom": 116, "magnetic_order": "none"}, "notes_on_the_results": {"notes": ["The structure's stability wasn't tested in HSE06. In r²SCAN+rVV10 a vibration at Γ is imaginary, at 49i cm⁻¹.", "The remaining notes are on the crystal's structure and ground state.", "The crystal's relaxation moved far from the starting structure.", "The crystal's strongest bonds, judged by their lengths, formed layers before its relaxation, and now form a three-dimensional network."]}, "run_times": {"this_property": ["HSE06 single point (12 atoms, 24 k-points): 15 s on 16 vCPUs (Intel Xeon).", "HSE06 DFPT permittivity and Born charges with their ground state (12 atoms, 24 k-points, further k-points of its own for the field's response): 53 s on 16 vCPUs (Intel Xeon).", "Together these used 18 vCPU-minutes."]}}